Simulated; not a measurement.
{"pair": "He–Ca", "atomic_numbers": [2, 20], "series": ["Short-range repulsion between He and another atom", "Short-range repulsion between Ca and another atom"], "about": "The energy of two neutral atoms as they're pushed together, over that of the separate atoms in the same method. It sets how an ion scatters and slows in plasma etching, sputtering and implantation. Each value is that of the lowest electronic state found with the nuclei at rest. A real collision can be too fast to stay in that state, and can eject electrons, and in a solid the neighbours change the last few eV.", "method": "All-electron calculations in PySCF, spin-unrestricted, with scalar relativity (spin-free X2C), Gaussian nuclei, density fitting and no spin–orbit coupling. The basis is Dyall's uncontracted all-electron triple-zeta one, to which we added even-tempered diffuse functions, and d and f functions in its gaps. It has no counterpoise correction. Of the functionals, r²SCAN is the main one, and only ωB97M-V has a term for dispersion.", "search": "At each distance r²SCAN searched the spins and the numbers of filled σ, π, δ and φ orbitals, in the like double-zeta basis, with real orbitals and the symmetry C2v. It moved one electron at a time, tried the neighbouring distances' configurations and orbitals, and tried opposite spins on the two atoms. The other methods ranked up to twelve of its configurations within 2 eV of its lowest, in that basis. Its own lowest few and each of theirs were then run in the triple-zeta basis, where each method gives its lowest. They all start from r²SCAN's orbitals, so they can miss a state that it puts higher or lacks, as where Hartree–Fock would part the two spins further, or slide into another of the same symmetry. No solution's stability was tested, so one may be a saddle point, and too high. For each free atom, up to eight within 2 eV were run in every method. A d-block atom was also run from every high-spin filling of its s and d orbitals, and of their hybrids. Under about 100 eV, Hartree–Fock then made a like search of its own for the pair, and gives the lower of its two results. MP2 and CCSD(T) weren't run on that search's states.", "correlated_methods": "CCSD(T) is unrestricted MP2 in the triple-zeta basis, plus the difference between CCSD(T) and MP2 in the double-zeta one, without its highest empty orbitals. For the pair it's the lowest over the configurations that are lowest in r²SCAN, ωB97M-V or MP2. A run with an amplitude over 0.6 has broken down, and isn't counted, for the pair or for an atom. CCSD(T) also needs the same Hartree–Fock determinant in both bases. So under 100 eV it isn't given where a jump in the difference between their MP2 correlation energies suggests otherwise, as at about 0.2% of points. MP2 and CCSD(T) correlate all 22 electrons.", "formulas": "ZBL, Kr–C and Molière aren't calculations of this pair. They're the general screened Coulomb formulas that simulators of sputtering and implantation use, with the last two on Firsov's screening length, as in SDTrimSP's manual (Mutzke et al., report IPP 2019-02).", "numerical_checks": "A sample of 89 pairs was searched again, about twice as widely. Atoms with open d shells are the hardest to search, and there is one such atom in 39 of those pairs, and two in 14. Of the sample's 1845 distances, the second search was over 0.05 eV lower at 5 (at worst by 0.08 eV, for Mg–La at 2.2 Å, or 4% of its energy of 2.11 eV), and the first at 4 (at worst by 0.12 eV, for Br–Zr at 2 Å, or 7.1% of its energy of -1.67 eV). At 24 test geometries of 12 pairs, a much finer grid, exact integrals on the same density, and dropping fewer nearly dependent functions each moved r²SCAN's repulsion by at most 0.004 eV, and at most 0.7%.", "lab_check": "This sort of pair hasn't been checked against measurements, which we have only for pairs of noble gases. Pairs of noble gases missed our check against 26 curves of 14 pairs, which were fitted to the scattering of fast beams between 1954 and 1974, and mostly come from one review (Leonas, Sov. Phys. Usp. 15, 266 (1973)). At the middles of those curves, from 0.4 to 78 eV, r²SCAN's closest approach is off by a mean 5.4% (the mark was 5%, the signed mean is +3.7% and the worst 13%), CCSD(T)'s by 5.4% and the ZBL formula's by 9.7%. In its changes between pairs, of a mean 0.61 Å, r²SCAN is off by 21% (the mark was a third), with the right sign in 219 of the 222 over 0.1 Å.", "free_atoms_in_r²SCAN": {"He": {"spin": 0, "highest_filled_level_eV": -16.54}, "Ca": {"spin": 0, "highest_filled_level_eV": -3.83}}, "energies_eV": [{"distance_Å": 0.05, "r²SCAN": 8186.0, "LDA": 8185.9, "PBE0": 8186.7, "ωB97M-V": 8188.2, "Hartree–Fock": 8190.0, "MP2": 8188.6, "CCSD(T)": 8188.9, "ZBL": 8103.5, "Kr–C": 8351.6, "Molière": 7948.4}, {"distance_Å": 0.07, "r²SCAN": 5227.6, "LDA": 5227.0, "PBE0": 5228.1, "ωB97M-V": 5229.6, "Hartree–Fock": 5231.4, "MP2": 5229.8, "CCSD(T)": 5230.0, "ZBL": 5132.9, "Kr–C": 5314.8, "Molière": 5055.1}, {"distance_Å": 0.1, "r²SCAN": 3120.0, "LDA": 3118.8, "PBE0": 3120.2, "ωB97M-V": 3121.4, "Hartree–Fock": 3123.5, "MP2": 3121.4, "CCSD(T)": 3121.6, "ZBL": 3045.6, "Kr–C": 3166.8, "Molière": 3019.4}, {"distance_Å": 0.125, "r²SCAN": 2209.2, "LDA": 2207.8, "PBE0": 2209.3, "ωB97M-V": 2210.3, "Hartree–Fock": 2212.5, "MP2": 2210.4, "CCSD(T)": 2210.6, "ZBL": 2144.8, "Kr–C": 2236.9, "Molière": 2137.2}, {"distance_Å": 0.15, "r²SCAN": 1648.7, "LDA": 1647.1, "PBE0": 1648.7, "ωB97M-V": 1649.4, "Hartree–Fock": 1652.0, "MP2": 1649.8, "CCSD(T)": 1649.8, "ZBL": 1584.4, "Kr–C": 1658.4, "Molière": 1586.9}, {"distance_Å": 0.2, "r²SCAN": 1018.6, "LDA": 1016.6, "PBE0": 1018.6, "ωB97M-V": 1019.3, "Hartree–Fock": 1022.2, "MP2": 1019.9, "CCSD(T)": 1020.1, "ZBL": 948.1, "Kr–C": 1002.9, "Molière": 962.2}, {"distance_Å": 0.25, "r²SCAN": 680.9, "LDA": 678.9, "PBE0": 681.0, "ωB97M-V": 681.7, "Hartree–Fock": 684.4, "MP2": 682.4, "CCSD(T)": 682.6, "ZBL": 614.3, "Kr–C": 659.3, "Molière": 635.6}, {"distance_Å": 0.3, "r²SCAN": 472.1, "LDA": 470.4, "PBE0": 472.3, "ωB97M-V": 472.8, "Hartree–Fock": 475.3, "MP2": 473.6, "CCSD(T)": 473.7, "ZBL": 419.3, "Kr–C": 457.7, "Molière": 445.5}, {"distance_Å": 0.35, "r²SCAN": 334.6, "LDA": 333.2, "PBE0": 334.8, "ωB97M-V": 335.2, "Hartree–Fock": 337.4, "MP2": 335.9, "CCSD(T)": 336.0, "ZBL": 297.3, "Kr–C": 330.2, "Molière": 326.1}, {"distance_Å": 0.4, "r²SCAN": 241.8, "LDA": 240.6, "PBE0": 241.9, "ωB97M-V": 242.3, "Hartree–Fock": 244.2, "MP2": 242.9, "CCSD(T)": 243.0, "ZBL": 217.0, "Kr–C": 245.1, "Molière": 246.7}, {"distance_Å": 0.45, "r²SCAN": 178.3, "LDA": 177.2, "PBE0": 178.4, "ωB97M-V": 178.8, "Hartree–Fock": 180.4, "MP2": 179.3, "CCSD(T)": 179.2, "ZBL": 162.2, "Kr–C": 186.0, "Molière": 191.5}, {"distance_Å": 0.5, "r²SCAN": 134.3, "LDA": 133.3, "PBE0": 134.5, "ωB97M-V": 134.7, "Hartree–Fock": 136.1, "MP2": 135.1, "CCSD(T)": 135.0, "ZBL": 123.6, "Kr–C": 143.6, "Molière": 151.7}, {"distance_Å": 0.6, "r²SCAN": 81.58, "LDA": 80.4, "PBE0": 81.41, "ωB97M-V": 81.42, "Hartree–Fock": 82.74, "MP2": 81.82, "CCSD(T)": 81.74, "ZBL": 75.24, "Kr–C": 89.39, "Molière": 99.54}, {"distance_Å": 0.7, "r²SCAN": 53.27, "LDA": 52.1, "PBE0": 53.13, "ωB97M-V": 53.2, "Hartree–Fock": 54.56, "MP2": 53.64, "CCSD(T)": 53.58, "ZBL": 48.12, "Kr–C": 58.12, "Molière": 68.11}, {"distance_Å": 0.8, "r²SCAN": 36.65, "LDA": 35.53, "PBE0": 36.56, "ωB97M-V": 36.69, "Hartree–Fock": 38.11, "MP2": 37.16, "CCSD(T)": 37.12, "ZBL": 31.95, "Kr–C": 39.11, "Molière": 47.93}, {"distance_Å": 0.9, "r²SCAN": 25.76, "LDA": 24.73, "PBE0": 25.72, "ωB97M-V": 25.89, "Hartree–Fock": 27.28, "MP2": 26.34, "CCSD(T)": 26.33, "ZBL": 21.84, "Kr–C": 27.05, "Molière": 34.41}, {"distance_Å": 1.0, "r²SCAN": 18.11, "LDA": 17.21, "PBE0": 18.09, "ωB97M-V": 18.29, "Hartree–Fock": 19.51, "MP2": 18.66, "CCSD(T)": 18.67, "ZBL": 15.28, "Kr–C": 19.14, "Molière": 25.07}, {"distance_Å": 1.1, "r²SCAN": 12.63, "LDA": 11.86, "PBE0": 12.63, "ωB97M-V": 12.81, "Hartree–Fock": 13.81, "MP2": 13.11, "CCSD(T)": 13.11, "ZBL": 10.89, "Kr–C": 13.8, "Molière": 18.47}, {"distance_Å": 1.2, "r²SCAN": 8.738, "LDA": 8.102, "PBE0": 8.747, "ωB97M-V": 8.909, "Hartree–Fock": 9.685, "MP2": 9.136, "CCSD(T)": 9.133, "ZBL": 7.89, "Kr–C": 10.11, "Molière": 13.73}, {"distance_Å": 1.3, "r²SCAN": 6.022, "LDA": 5.506, "PBE0": 6.045, "ωB97M-V": 6.181, "Hartree–Fock": 6.776, "MP2": 6.355, "CCSD(T)": 6.342, "ZBL": 5.792, "Kr–C": 7.505, "Molière": 10.28}, {"distance_Å": 1.4, "r²SCAN": 4.162, "LDA": 3.745, "PBE0": 4.195, "ωB97M-V": 4.307, "Hartree–Fock": 4.763, "MP2": 4.443, "CCSD(T)": 4.421, "ZBL": 4.304, "Kr–C": 5.631, "Molière": 7.748}, {"distance_Å": 1.5, "r²SCAN": 2.907, "LDA": 2.57, "PBE0": 2.947, "ωB97M-V": 3.038, "Hartree–Fock": 3.39, "MP2": 3.146, "CCSD(T)": 3.117, "ZBL": 3.232, "Kr–C": 4.264, "Molière": 5.868}, {"distance_Å": 1.6, "r²SCAN": 2.068, "LDA": 1.797, "PBE0": 2.113, "ωB97M-V": 2.186, "Hartree–Fock": 2.462, "MP2": 2.275, "CCSD(T)": 2.241, "ZBL": 2.451, "Kr–C": 3.254, "Molière": 4.465}, {"distance_Å": 1.8, "r²SCAN": 1.143, "LDA": 0.965, "PBE0": 1.188, "ωB97M-V": 1.237, "Hartree–Fock": 1.417, "MP2": 1.299, "CCSD(T)": 1.261, "ZBL": 1.447, "Kr–C": 1.931, "Molière": 2.614}, {"distance_Å": 2.0, "r²SCAN": 0.728, "LDA": 0.603, "PBE0": 0.762, "ωB97M-V": 0.796, "Hartree–Fock": 0.926, "MP2": 0.843, "CCSD(T)": 0.808, "ZBL": 0.882, "Kr–C": 1.168, "Molière": 1.55}, {"distance_Å": 2.2, "r²SCAN": 0.521, "LDA": 0.419, "PBE0": 0.536, "ωB97M-V": 0.562, "Hartree–Fock": 0.667, "MP2": 0.598, "CCSD(T)": 0.571, "ZBL": 0.553, "Kr–C": 0.716, "Molière": 0.928}, {"distance_Å": 2.4, "r²SCAN": 0.395, "LDA": 0.299, "PBE0": 0.391, "ωB97M-V": 0.409, "Hartree–Fock": 0.502, "MP2": 0.44, "CCSD(T)": 0.422, "ZBL": 0.355, "Kr–C": 0.444, "Molière": 0.56}, {"distance_Å": 2.6, "r²SCAN": 0.304, "LDA": 0.208, "PBE0": 0.284, "ωB97M-V": 0.294, "Hartree–Fock": 0.38, "MP2": 0.322, "CCSD(T)": 0.312, "ZBL": 0.233, "Kr–C": 0.278, "Molière": 0.341}, {"distance_Å": 2.8, "r²SCAN": 0.232, "LDA": 0.139, "PBE0": 0.202, "ωB97M-V": 0.206, "Hartree–Fock": 0.284, "MP2": 0.231, "CCSD(T)": 0.227, "ZBL": 0.156, "Kr–C": 0.175, "Molière": 0.208}, {"distance_Å": 3.0, "r²SCAN": 0.173, "LDA": 0.088, "PBE0": 0.139, "ωB97M-V": 0.14, "Hartree–Fock": 0.209, "MP2": 0.162, "CCSD(T)": 0.162, "ZBL": 0.106, "Kr–C": 0.111, "Molière": 0.128}, {"distance_Å": 3.25, "r²SCAN": 0.118, "LDA": 0.045, "PBE0": 0.084, "ωB97M-V": 0.082, "Hartree–Fock": 0.139, "MP2": 0.1, "CCSD(T)": 0.102, "ZBL": 0.067, "Kr–C": 0.063, "Molière": 0.07}, {"distance_Å": 3.5, "r²SCAN": 0.077, "LDA": 0.019, "PBE0": 0.048, "ωB97M-V": 0.046, "Hartree–Fock": 0.09, "MP2": 0.06, "CCSD(T)": 0.062, "ZBL": 0.043, "Kr–C": 0.036, "Molière": 0.039}, {"distance_Å": 3.75, "r²SCAN": 0.05, "LDA": 0.005, "PBE0": 0.026, "ωB97M-V": 0.024, "Hartree–Fock": 0.058, "MP2": 0.034, "CCSD(T)": 0.037, "ZBL": 0.028, "Kr–C": 0.021, "Molière": 0.021}], "closest_approach": {"about": "The turning point of a head-on collision with that energy in the centre-of-mass frame, by interpolating each method's energies.", "values": [{"energy_eV": 1, "distance_Å": {"r²SCAN": 1.854, "LDA": 1.787, "PBE0": 1.872, "ωB97M-V": 1.89, "Hartree–Fock": 1.96, "MP2": 1.915, "CCSD(T)": 1.898, "ZBL": 1.948, "Kr–C": 2.063, "Molière": 2.171}, "formulas'_errors_in_%_of_r²SCAN's_distance": {"ZBL": 5.1, "Kr–C": 11.3, "Molière": 17.1}, "of_the_methods_but_Hartree–Fock": {"spread_in_%_of_r²SCAN's_distance": 6.9, "against_ZBL": "all stop the atoms closer together"}}, {"energy_eV": 3, "distance_Å": {"r²SCAN": 1.491, "LDA": 1.458, "PBE0": 1.495, "ωB97M-V": 1.504, "Hartree–Fock": 1.537, "MP2": 1.514, "CCSD(T)": 1.511, "ZBL": 1.527, "Kr–C": 1.631, "Molière": 1.748}, "formulas'_errors_in_%_of_r²SCAN's_distance": {"ZBL": 2.4, "Kr–C": 9.4, "Molière": 17.2}, "of_the_methods_but_Hartree–Fock": {"spread_in_%_of_r²SCAN's_distance": 3.7, "against_ZBL": "all stop the atoms closer together"}}, {"energy_eV": 10, "distance_Å": {"r²SCAN": 1.164, "LDA": 1.145, "PBE0": 1.164, "ωB97M-V": 1.168, "Hartree–Fock": 1.191, "MP2": 1.175, "CCSD(T)": 1.175, "ZBL": 1.126, "Kr–C": 1.204, "Molière": 1.31}, "formulas'_errors_in_%_of_r²SCAN's_distance": {"ZBL": -3.2, "Kr–C": 3.4, "Molière": 12.6}, "of_the_methods_but_Hartree–Fock": {"spread_in_%_of_r²SCAN's_distance": 2.6, "against_ZBL": "all stop the atoms farther apart"}}, {"energy_eV": 30, "distance_Å": {"r²SCAN": 0.856, "LDA": 0.846, "PBE0": 0.856, "ωB97M-V": 0.857, "Hartree–Fock": 0.871, "MP2": 0.862, "CCSD(T)": 0.862, "ZBL": 0.816, "Kr–C": 0.871, "Molière": 0.943}, "formulas'_errors_in_%_of_r²SCAN's_distance": {"ZBL": -4.7, "Kr–C": 1.7, "Molière": 10.1}, "of_the_methods_but_Hartree–Fock": {"spread_in_%_of_r²SCAN's_distance": 1.8, "against_ZBL": "all stop the atoms farther apart"}}, {"energy_eV": 100, "distance_Å": {"r²SCAN": 0.557, "LDA": 0.555, "PBE0": 0.557, "ωB97M-V": 0.557, "Hartree–Fock": 0.56, "MP2": 0.558, "CCSD(T)": 0.558, "ZBL": 0.541, "Kr–C": 0.575, "Molière": 0.599}, "formulas'_errors_in_%_of_r²SCAN's_distance": {"ZBL": -2.8, "Kr–C": 3.3, "Molière": 7.5}, "of_the_methods_but_Hartree–Fock": {"spread_in_%_of_r²SCAN's_distance": 0.5, "against_ZBL": "all stop the atoms farther apart"}}, {"energy_eV": 300, "distance_Å": {"r²SCAN": 0.3665, "LDA": 0.3658, "PBE0": 0.3666, "ωB97M-V": 0.3668, "Hartree–Fock": 0.3678, "MP2": 0.3671, "CCSD(T)": 0.3672, "ZBL": 0.3486, "Kr–C": 0.3656, "Molière": 0.3644}, "formulas'_errors_in_%_of_r²SCAN's_distance": {"ZBL": -4.9, "Kr–C": -0.2, "Molière": -0.6}, "of_the_methods_but_Hartree–Fock": {"spread_in_%_of_r²SCAN's_distance": 0.4, "against_ZBL": "all stop the atoms farther apart"}}, {"energy_eV": 1000, "distance_Å": {"r²SCAN": 0.2021, "LDA": 0.2019, "PBE0": 0.2021, "ωB97M-V": 0.2022, "Hartree–Fock": 0.2025, "MP2": 0.2023, "CCSD(T)": 0.2023, "ZBL": 0.1944, "Kr–C": 0.2003, "Molière": 0.1958}, "formulas'_errors_in_%_of_r²SCAN's_distance": {"ZBL": -3.8, "Kr–C": -0.9, "Molière": -3.2}, "of_the_methods_but_Hartree–Fock": {"spread_in_%_of_r²SCAN's_distance": 0.2, "against_ZBL": "all stop the atoms farther apart"}}, {"energy_eV": 3000, "distance_Å": {"r²SCAN": 0.1026, "LDA": 0.1026, "PBE0": 0.1026, "ωB97M-V": 0.1027, "Hartree–Fock": 0.1027, "MP2": 0.1027, "CCSD(T)": 0.1027, "ZBL": 0.101, "Kr–C": 0.1036, "Molière": 0.1004}, "formulas'_errors_in_%_of_r²SCAN's_distance": {"ZBL": -1.6, "Kr–C": 1.0, "Molière": -2.2}, "of_the_methods_but_Hartree–Fock": {"spread_in_%_of_r²SCAN's_distance": 0.1, "against_ZBL": "all stop the atoms farther apart"}}]}, "momentum_transfer_cross_section": {"about": "The classical scattering integral of 1 − cos θ over the impact area, at that energy in the centre-of-mass frame, by our own quadrature. A calculated curve counts only where it's positive, so the pair's attraction is left out. The nuclear stopping is the energy that the moving atom loses to one at rest, integrated over the impact area, and so is that area times half its loss in a head-on collision. It's for the elements' mean masses, and leaves out electronic stopping.", "values": [{"energy_eV": 100, "area_Å²": {"r²SCAN": 1.32, "LDA": 1.3, "PBE0": 1.31, "ωB97M-V": 1.31, "Hartree–Fock": 1.34, "MP2": 1.32, "CCSD(T)": 1.32, "ZBL": 1.22, "Kr–C": 1.39, "Molière": 1.57}, "formulas'_errors_in_%_of_r²SCAN's_area": {"ZBL": -7.1, "Kr–C": 5.6, "Molière": 19.3}, "nuclear_stopping": {"He on Ca": {"energy_in_the_laboratory_eV": 110, "eV_Å²": {"r²SCAN": 23.9, "ZBL": 22.2}}, "Ca on He": {"energy_in_the_laboratory_eV": 1101, "eV_Å²": {"r²SCAN": 239.0, "ZBL": 222.0}}}}, {"energy_eV": 300, "area_Å²": {"r²SCAN": 0.585, "LDA": 0.582, "PBE0": 0.585, "ωB97M-V": 0.585, "Hartree–Fock": 0.59, "MP2": 0.587, "CCSD(T)": 0.586, "ZBL": 0.54, "Kr–C": 0.604, "Molière": 0.628}, "formulas'_errors_in_%_of_r²SCAN's_area": {"ZBL": -7.5, "Kr–C": 3.3, "Molière": 7.4}, "nuclear_stopping": {"He on Ca": {"energy_in_the_laboratory_eV": 330, "eV_Å²": {"r²SCAN": 31.8, "ZBL": 29.4}}, "Ca on He": {"energy_in_the_laboratory_eV": 3304, "eV_Å²": {"r²SCAN": 319.0, "ZBL": 295.0}}}}, {"energy_eV": 1000, "area_Å²": {"r²SCAN": 0.207, "LDA": 0.206, "PBE0": 0.207, "ωB97M-V": 0.207, "Hartree–Fock": 0.208, "MP2": 0.207, "CCSD(T)": 0.207, "ZBL": 0.187, "Kr–C": 0.202, "Molière": 0.197}, "formulas'_errors_in_%_of_r²SCAN's_area": {"ZBL": -9.4, "Kr–C": -2.1, "Molière": -4.6}, "nuclear_stopping": {"He on Ca": {"energy_in_the_laboratory_eV": 1100, "eV_Å²": {"r²SCAN": 37.6, "ZBL": 34.0}}, "Ca on He": {"energy_in_the_laboratory_eV": 11013, "eV_Å²": {"r²SCAN": 376.0, "ZBL": 341.0}}}}, {"energy_eV": 3000, "area_Å²": {"r²SCAN": 0.0619, "LDA": 0.0618, "PBE0": 0.0619, "ωB97M-V": 0.0619, "Hartree–Fock": 0.0621, "MP2": 0.0619, "CCSD(T)": 0.062, "ZBL": 0.0584, "Kr–C": 0.0619, "Molière": 0.0589}, "formulas'_errors_in_%_of_r²SCAN's_area": {"ZBL": -5.7, "Kr–C": 0.0, "Molière": -4.8}, "nuclear_stopping": {"He on Ca": {"energy_in_the_laboratory_eV": 3300, "eV_Å²": {"r²SCAN": 33.7, "ZBL": 31.8}}, "Ca on He": {"energy_in_the_laboratory_eV": 33039, "eV_Å²": {"r²SCAN": 338.0, "ZBL": 318.0}}}}]}, "electronic_states": {"about": "In r²SCAN. The screening is the energy as a share of the bare nuclei's repulsion. The spin is the excess of electrons with one spin over those with the other, or 2S. Where S² is well over S(S + 1), the determinant mixes several spin states, and its spin needn't be the true ground state's. Other methods' spins are given where their lowest configuration's differs. A dipole is positive if the second atom's end is. The next configuration's energy is over the lowest's, and is given only where one that was run lies within 1 eV. It has to differ in its numbers of σ, π, δ or φ electrons, or of doubly filled orbitals.", "values": [{"distance_Å": 0.05, "screening": 0.711, "electrons": "12 σ, 9 π, 1 δ", "spin": 4, "S²": 6.0, "highest_filled_level_eV": -2.92, "dipole_D": 0.76, "spin_in_other_methods": {"Hartree–Fock": 2}, "next_configuration_eV": 0.05, "starts_tried": 26}, {"distance_Å": 0.07, "screening": 0.635, "electrons": "12 σ, 9 π, 1 δ", "spin": 4, "S²": 6.0, "highest_filled_level_eV": -2.88, "dipole_D": 1.14, "next_configuration_eV": 0.16, "starts_tried": 22}, {"distance_Å": 0.1, "screening": 0.542, "electrons": "12 σ, 9 π, 1 δ", "spin": 4, "S²": 6.0, "highest_filled_level_eV": -2.76, "dipole_D": 1.33, "next_configuration_eV": 0.04, "starts_tried": 24}, {"distance_Å": 0.125, "screening": 0.479, "electrons": "12 σ, 10 π", "spin": 4, "S²": 6.0, "highest_filled_level_eV": -3.1, "dipole_D": 0.93, "next_configuration_eV": 0.38, "starts_tried": 16}, {"distance_Å": 0.15, "screening": 0.429, "electrons": "13 σ, 9 π", "spin": 2, "S²": 2.12, "highest_filled_level_eV": -2.72, "dipole_D": 0.83, "spin_in_other_methods": {"Hartree–Fock": 0, "MP2": 0, "CCSD(T)": 0}, "next_configuration_eV": 0.21, "starts_tried": 17}, {"distance_Å": 0.2, "screening": 0.354, "electrons": "13 σ, 9 π", "spin": 2, "S²": 2.01, "highest_filled_level_eV": -2.47, "dipole_D": 0.6, "spin_in_other_methods": {"Hartree–Fock": 0}, "next_configuration_eV": 0.59, "starts_tried": 17}, {"distance_Å": 0.25, "screening": 0.296, "electrons": "13 σ, 9 π", "spin": 2, "S²": 2.0, "highest_filled_level_eV": -2.51, "dipole_D": 0.49, "spin_in_other_methods": {"Hartree–Fock": 0}, "next_configuration_eV": 0.74, "starts_tried": 17}, {"distance_Å": 0.3, "screening": 0.246, "electrons": "13 σ, 9 π", "spin": 2, "S²": 2.0, "highest_filled_level_eV": -2.64, "dipole_D": 0.43, "spin_in_other_methods": {"Hartree–Fock": 0}, "next_configuration_eV": 0.89, "starts_tried": 17}, {"distance_Å": 0.35, "screening": 0.203, "electrons": "13 σ, 9 π", "spin": 2, "S²": 2.0, "highest_filled_level_eV": -2.74, "dipole_D": 0.42, "spin_in_other_methods": {"Hartree–Fock": 0}, "next_configuration_eV": 0.95, "starts_tried": 17}, {"distance_Å": 0.4, "screening": 0.168, "electrons": "13 σ, 9 π", "spin": 2, "S²": 2.0, "highest_filled_level_eV": -2.77, "dipole_D": 0.51, "spin_in_other_methods": {"Hartree–Fock": 0}, "next_configuration_eV": 0.91, "starts_tried": 17}, {"distance_Å": 0.45, "screening": 0.139, "electrons": "13 σ, 9 π", "spin": 2, "S²": 2.01, "highest_filled_level_eV": -2.72, "dipole_D": 0.7, "spin_in_other_methods": {"Hartree–Fock": 0, "MP2": 0, "CCSD(T)": 0}, "next_configuration_eV": 0.78, "starts_tried": 17}, {"distance_Å": 0.5, "screening": 0.117, "electrons": "13 σ, 9 π", "spin": 2, "S²": 2.01, "highest_filled_level_eV": -2.59, "dipole_D": 0.95, "spin_in_other_methods": {"ωB97M-V": 0, "Hartree–Fock": 0, "MP2": 0, "CCSD(T)": 0}, "next_configuration_eV": 0.56, "starts_tried": 17}, {"distance_Å": 0.6, "screening": 0.085, "electrons": "14 σ, 8 π", "spin": 0, "S²": 0.0, "highest_filled_level_eV": -3.97, "dipole_D": 2.51, "next_configuration_eV": 0.06, "starts_tried": 15}, {"distance_Å": 0.7, "screening": 0.0647, "electrons": "14 σ, 8 π", "spin": 0, "S²": 0.0, "highest_filled_level_eV": -4.01, "dipole_D": 3.06, "next_configuration_eV": 0.63, "starts_tried": 12}, {"distance_Å": 0.8, "screening": 0.0509, "electrons": "14 σ, 8 π", "spin": 0, "S²": 0.0, "highest_filled_level_eV": -3.93, "dipole_D": 3.2, "next_configuration_eV": 0.9, "starts_tried": 12}, {"distance_Å": 0.9, "screening": 0.0402, "electrons": "14 σ, 8 π", "spin": 0, "S²": 0.0, "highest_filled_level_eV": -3.8, "dipole_D": 2.88, "starts_tried": 12}, {"distance_Å": 1.0, "screening": 0.0314, "electrons": "14 σ, 8 π", "spin": 0, "S²": 0.0, "highest_filled_level_eV": -3.68, "dipole_D": 2.2, "next_configuration_eV": 0.92, "starts_tried": 12}, {"distance_Å": 1.1, "screening": 0.0241, "electrons": "14 σ, 8 π", "spin": 0, "S²": 0.0, "highest_filled_level_eV": -3.59, "dipole_D": 1.36, "next_configuration_eV": 0.88, "starts_tried": 12}, {"distance_Å": 1.2, "screening": 0.0182, "electrons": "14 σ, 8 π", "spin": 0, "S²": 0.0, "highest_filled_level_eV": -3.52, "dipole_D": 0.52, "next_configuration_eV": 0.84, "starts_tried": 12}, {"distance_Å": 1.3, "screening": 0.0136, "electrons": "14 σ, 8 π", "spin": 0, "S²": 0.0, "highest_filled_level_eV": -3.47, "dipole_D": -0.23, "next_configuration_eV": 0.81, "starts_tried": 12}, {"distance_Å": 1.4, "screening": 0.0101, "electrons": "14 σ, 8 π", "spin": 0, "S²": 0.0, "highest_filled_level_eV": -3.43, "dipole_D": -0.87, "next_configuration_eV": 0.79, "starts_tried": 12}, {"distance_Å": 1.5, "screening": 0.00757, "electrons": "14 σ, 8 π", "spin": 0, "S²": 0.0, "highest_filled_level_eV": -3.41, "dipole_D": -1.39, "next_configuration_eV": 0.79, "starts_tried": 12}, {"distance_Å": 1.6, "screening": 0.00574, "electrons": "14 σ, 8 π", "spin": 0, "S²": 0.0, "highest_filled_level_eV": -3.39, "dipole_D": -1.79, "next_configuration_eV": 0.79, "starts_tried": 12}, {"distance_Å": 1.8, "screening": 0.00357, "electrons": "14 σ, 8 π", "spin": 0, "S²": 0.0, "highest_filled_level_eV": -3.39, "dipole_D": -2.3, "next_configuration_eV": 0.83, "starts_tried": 12}, {"distance_Å": 2.0, "screening": 0.00253, "electrons": "14 σ, 8 π", "spin": 0, "S²": 0.0, "highest_filled_level_eV": -3.42, "dipole_D": -2.48, "next_configuration_eV": 0.88, "starts_tried": 12}, {"distance_Å": 2.2, "screening": 0.00199, "electrons": "14 σ, 8 π", "spin": 0, "S²": 0.0, "highest_filled_level_eV": -3.47, "dipole_D": -2.41, "starts_tried": 12}, {"distance_Å": 2.4, "screening": 0.00165, "electrons": "14 σ, 8 π", "spin": 0, "S²": 0.0, "highest_filled_level_eV": -3.53, "dipole_D": -2.18, "starts_tried": 12}, {"distance_Å": 2.6, "screening": 0.00137, "electrons": "14 σ, 8 π", "spin": 0, "S²": 0.0, "highest_filled_level_eV": -3.58, "dipole_D": -1.87, "starts_tried": 12}, {"distance_Å": 2.8, "screening": 0.00113, "electrons": "14 σ, 8 π", "spin": 0, "S²": 0.0, "highest_filled_level_eV": -3.64, "dipole_D": -1.53, "starts_tried": 12}, {"distance_Å": 3.0, "screening": 0.000903, "electrons": "14 σ, 8 π", "spin": 0, "S²": 0.0, "highest_filled_level_eV": -3.68, "dipole_D": -1.21, "starts_tried": 12}, {"distance_Å": 3.25, "screening": 0.000664, "electrons": "14 σ, 8 π", "spin": 0, "S²": 0.0, "highest_filled_level_eV": -3.72, "dipole_D": -0.87, "starts_tried": 12}, {"distance_Å": 3.5, "screening": 0.00047, "electrons": "14 σ, 8 π", "spin": 0, "S²": 0.0, "highest_filled_level_eV": -3.76, "dipole_D": -0.6, "starts_tried": 12}, {"distance_Å": 3.75, "screening": 0.000324, "electrons": "14 σ, 8 π", "spin": 0, "S²": 0.0, "highest_filled_level_eV": -3.78, "dipole_D": -0.41, "starts_tried": 11}]}, "convergence_with_the_basis": [{"distance_Å": 0.1, "r²SCAN_eV": {"double_zeta": 3123.3, "triple_zeta": 3120.0, "quadruple_zeta": 3119.1}, "triple_over_quadruple_in_%": 0.0}, {"distance_Å": 0.35, "r²SCAN_eV": {"double_zeta": 336.4, "triple_zeta": 334.6, "quadruple_zeta": 334.3}, "triple_over_quadruple_in_%": 0.1}, {"distance_Å": 0.9, "r²SCAN_eV": {"double_zeta": 26.19, "triple_zeta": 25.76, "quadruple_zeta": 25.73}, "triple_over_quadruple_in_%": 0.1}, {"distance_Å": 1.5, "r²SCAN_eV": {"double_zeta": 2.954, "triple_zeta": 2.907, "quadruple_zeta": 2.902}, "triple_over_quadruple_in_%": 0.2}], "against_VASP": {"about": "How close VASP's PAW files can come. These are other runs than those above: r²SCAN without spin and with Fermi smearing of 0.3 eV, for the pair and its atoms, so that both codes treat spin and occupations alike. The values are free energies. VASP had its PBE-made files, a cubic box of 11 Å and the stated cutoff. Its error is against PySCF with all electrons, and includes those of its frozen cores, its overlapping spheres, its cutoff and its box, and that of PySCF's basis. The box's reached 3.5% in tests with Cs, at 3 eV. VASP's error is given as a percentage only where the all-electron repulsion is over 3 eV. A null is a run that didn't converge or finish, as VASP's may not where its spheres overlap far.", "values": [{"distance_Å": 0.4, "all_electrons_eV": 241.9, "VASP_eV": {"He and Ca_pv at 400 eV": 243.5, "He and Ca_sv at 400 eV": 229.2, "He_GW and Ca_sv_GW at 900 eV": 263.3}, "error_in_%": {"He and Ca_pv at 400 eV": 0.7, "He and Ca_sv at 400 eV": -5.3, "He_GW and Ca_sv_GW at 900 eV": 8.9}}, {"distance_Å": 0.45, "all_electrons_eV": 178.3, "VASP_eV": {"He and Ca_pv at 400 eV": 196.2, "He and Ca_sv at 400 eV": 180.9, "He_GW and Ca_sv_GW at 900 eV": 201.6}, "error_in_%": {"He and Ca_pv at 400 eV": 10.0, "He and Ca_sv at 400 eV": 1.4, "He_GW and Ca_sv_GW at 900 eV": 13.0}}, {"distance_Å": 0.5, "all_electrons_eV": 134.3, "VASP_eV": {"He and Ca_pv at 400 eV": 160.4, "He and Ca_sv at 400 eV": 148.3, "He_GW and Ca_sv_GW at 900 eV": 155.7}, "error_in_%": {"He and Ca_pv at 400 eV": 19.4, "He and Ca_sv at 400 eV": 10.4, "He_GW and Ca_sv_GW at 900 eV": 15.9}}, {"distance_Å": 0.6, "all_electrons_eV": 81.34, "VASP_eV": {"He and Ca_pv at 400 eV": 108.8, "He and Ca_sv at 400 eV": 106.0, "He_GW and Ca_sv_GW at 900 eV": 94.67}, "error_in_%": {"He and Ca_pv at 400 eV": 33.8, "He and Ca_sv at 400 eV": 30.4, "He_GW and Ca_sv_GW at 900 eV": 16.4}}, {"distance_Å": 0.7, "all_electrons_eV": 53.19, "VASP_eV": {"He and Ca_pv at 400 eV": 73.23, "He and Ca_sv at 400 eV": 74.5, "He_GW and Ca_sv_GW at 900 eV": 59.74}, "error_in_%": {"He and Ca_pv at 400 eV": 37.7, "He and Ca_sv at 400 eV": 40.1, "He_GW and Ca_sv_GW at 900 eV": 12.3}}, {"distance_Å": 0.8, "all_electrons_eV": 36.62, "VASP_eV": {"He and Ca_pv at 400 eV": 48.01, "He and Ca_sv at 400 eV": 50.35, "He_GW and Ca_sv_GW at 900 eV": 39.51}, "error_in_%": {"He and Ca_pv at 400 eV": 31.1, "He and Ca_sv at 400 eV": 37.5, "He_GW and Ca_sv_GW at 900 eV": 7.9}}, {"distance_Å": 0.9, "all_electrons_eV": 25.75, "VASP_eV": {"He and Ca_pv at 400 eV": 30.62, "He and Ca_sv at 400 eV": 32.86, "He_GW and Ca_sv_GW at 900 eV": 26.89}, "error_in_%": {"He and Ca_pv at 400 eV": 18.9, "He and Ca_sv at 400 eV": 27.6, "He_GW and Ca_sv_GW at 900 eV": 4.5}}, {"distance_Å": 1.0, "all_electrons_eV": 18.1, "VASP_eV": {"He and Ca_pv at 400 eV": 19.37, "He and Ca_sv at 400 eV": 21.02, "He_GW and Ca_sv_GW at 900 eV": 18.47}, "error_in_%": {"He and Ca_pv at 400 eV": 7.0, "He and Ca_sv at 400 eV": 16.1, "He_GW and Ca_sv_GW at 900 eV": 2.1}}, {"distance_Å": 1.1, "all_electrons_eV": 12.61, "VASP_eV": {"He and Ca_pv at 400 eV": 12.5, "He and Ca_sv at 400 eV": 13.55, "He_GW and Ca_sv_GW at 900 eV": 12.69}, "error_in_%": {"He and Ca_pv at 400 eV": -0.9, "He and Ca_sv at 400 eV": 7.5, "He_GW and Ca_sv_GW at 900 eV": 0.6}}, {"distance_Å": 1.2, "all_electrons_eV": 8.708, "VASP_eV": {"He and Ca_pv at 400 eV": 8.386, "He and Ca_sv at 400 eV": 8.995, "He_GW and Ca_sv_GW at 900 eV": 8.696}, "error_in_%": {"He and Ca_pv at 400 eV": -3.7, "He and Ca_sv at 400 eV": 3.3, "He_GW and Ca_sv_GW at 900 eV": -0.1}}, {"distance_Å": 1.3, "all_electrons_eV": 5.984, "VASP_eV": {"He and Ca_pv at 400 eV": 5.825, "He and Ca_sv at 400 eV": 6.127, "He_GW and Ca_sv_GW at 900 eV": 5.954}, "error_in_%": {"He and Ca_pv at 400 eV": -2.6, "He and Ca_sv at 400 eV": 2.4, "He_GW and Ca_sv_GW at 900 eV": -0.5}}, {"distance_Å": 1.4, "all_electrons_eV": 4.117, "VASP_eV": {"He and Ca_pv at 400 eV": 4.118, "He and Ca_sv at 400 eV": 4.223, "He_GW and Ca_sv_GW at 900 eV": 4.088}, "error_in_%": {"He and Ca_pv at 400 eV": 0.0, "He and Ca_sv at 400 eV": 2.6, "He_GW and Ca_sv_GW at 900 eV": -0.7}}, {"distance_Å": 1.5, "all_electrons_eV": 2.856, "VASP_eV": {"He and Ca_pv at 400 eV": 2.925, "He and Ca_sv at 400 eV": 2.933, "He_GW and Ca_sv_GW at 900 eV": 2.831}}]}, "run_times": ["a free atom's levels in PySCF, in r²SCAN and then Hartree–Fock, to choose its frozen core, 2 runs (1 atoms): 2 to 3 s each on 16 vCPUs (AMD EPYC).", "all-electron runs of a free atom in PySCF: a search of its configurations in r²SCAN, and then LDA, PBE0, ωB97M-V, Hartree–Fock, MP2 and CCSD(T), 2 runs (1 atoms): 6 to 37 s each on 16 vCPUs (AMD EPYC).", "all-electron runs of the pair at each distance in PySCF: a search of its configurations in r²SCAN, and then LDA, PBE0, ωB97M-V, Hartree–Fock, MP2 and CCSD(T) (2 atoms): 1,072 s on 16 vCPUs (Intel Xeon).", "a search of the pair's configurations, in all-electron Hartree–Fock in PySCF (2 atoms): 40 s on 16 vCPUs (Intel Xeon).", "all-electron r²SCAN single points without spin in PySCF, of the pair and its atoms (2 atoms): 15 s on 16 vCPUs (AMD EPYC)."]}